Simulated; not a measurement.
{"material": "amorphous Si₀.₆Al₀.₄O₁.₈ on 4H-SiC", "family": "amorphous insulators on GaN and silicon carbide", "design": {"channel": "4H-SiC", "host": "Si", "guest": "Al", "share": 0.4, "nitrogen": 0}, "what": "one periodic stack of amorphous Si₀.₆Al₀.₄O₁.₈ and 4H-SiC(0001), with two interfaces", "formula": "Al16C120H24O84Si144", "method": "Quenched from the melt with the learned potential PET-MAD, and partly relaxed in r²SCAN with the channel's inner planes held. The barriers use this stack's line-up, HSE06 edges for the channel, and dielectric-dependent PBE0 edges for the vibrating glass. The channel is two mirrored halves, whose backs are capped with hydrogen and face each other across a gap.", "check_against_measurements": {"summary": "Barriers for holes were compared with 18 photoemission values from three groups, mostly of simple oxides on GaN. A change of insulator within one group's values was 0.63 eV off, against 1.03 eV for predicting no change, but among the metal oxides alone it was hardly better than predicting no change. Barriers for electrons failed the same check (1.6 eV off, no better than no change), and oxynitrides, the interface's own dipole and the other properties are unchecked.", "properties": {"barrier for holes": {"bar": "missed, with an error in a change of 0.63 eV, where 0.5 was allowed and predicting no change gives 1.03", "least_change_taken_as_resolved": "0.65 eV"}}, "failed": {"barrier for electrons": "an error in a change of 1.63 eV, against a bar of 0.50 and 1.60 for predicting no change"}}, "known_limit": "Against 12 measured cases on GaN and SiC, ten of this method's conduction edges were within about 0.8 eV, as often high as low. MgO's was about 3 eV too low, and that of an oxide of Al and Ti 1.5 eV too high. So a change in the barrier for electrons between insulators was no better than predicting none.", "caveats": ["By our own rule, a cell is partly crystallised if its cations' strongest Bragg peak is over half a perfect crystal's. Glassy ones have 0.15 to 0.4 of it, and some lie between.", "The hybrid's gaps of these glasses can miss those of real films by about 2 eV either way. Silica's is 9.9 eV against a measured 8.9 (Afanas'ev and Stesmans, 2000), and MgO's barriers on GaN are 2.3 eV for holes and 0.1 for electrons, against a measured 1.2 and 2.8 (Supardan and colleagues, 2019)."], "against_photoemission": "This very pair wasn't compared. In the check's SiO₂ on 4H-SiC, the insulator's conduction edge over the channel's valence edge is 0.13 eV above one group's measured value, and the barrier for holes is 0.88 eV above one group's measured value. This design may miss by another amount.", "quench_ps": 13.8, "partly_crystallised": false, "strongest_bragg_peak_of_the_cations": 0.262, "barriers_ev": {"electrons": 2.603, "holes": 2.969}, "r2scan_gap_at_one_k_point_ev": 2.307, "largest_force_left_ev_angstrom": 0.041, "structure_from_learned_potential": {"lattice_angstrom": [[9.228, 5.328, 0.0], [-9.228, 5.328, 0.0], [0.0, 0.0, 46.922]], "sites_fractional": [["Si", 0.0007, 0.4976, 0.5857], ["Si", 0.1693, 0.8351, 0.585], ["Si", 0.0035, 0.0052, 0.5839], ["Si", 0.1697, 0.3427, 0.5848], ["Si", 0.3557, 0.6654, 0.5846], ["Si", 0.3341, 0.1638, 0.5835], ["Si", 0.5015, 0.4931, 0.5818], ["Si", 0.6766, 0.8443, 0.5848], ["Si", 0.4906, 0.9881, 0.585], ["Si", 0.6673, 0.3308, 0.583], ["Si", 0.8378, 0.6731, 0.5847], ["Si", 0.8367, 0.1678, 0.5816], ["C", 0.1756, 0.6652, 0.5743], ["C", 0.3327, 0.998, 0.57], ["C", 0.1701, 0.172, 0.5717], ["C", 0.3388, 0.4978, 0.5692], ["C", 0.5077, 0.8351, 0.5701], ["C", 0.5029, 0.3301, 0.5694], ["C", 0.6683, 0.6688, 0.5722], ["C", 0.8385, 0.0024, 0.5688], ["C", 0.6633, 0.1616, 0.5717], ["C", 0.836, 0.5022, 0.5719], ["C", 0.0038, 0.836, 0.5711], ["C", 0.0016, 0.3364, 0.5699], ["Si", 0.1687, 0.6661, 0.5317], ["Si", 0.3331, 0.9994, 0.5303], ["Si", 0.1669, 0.1678, 0.5309], ["Si", 0.3339, 0.4996, 0.5297], ["Si", 0.5014, 0.8337, 0.5303], ["Si", 0.5002, 0.3326, 0.5297], ["Si", 0.6669, 0.6677, 0.5308], ["Si", 0.834, 0.0, 0.5296], ["Si", 0.6651, 0.1651, 0.5306], ["Si", 0.8341, 0.5006, 0.5308], ["Si", 0.0008, 0.8341, 0.5306], ["Si", 0.0006, 0.3342, 0.5302], ["C", 0.1667, 0.5, 0.5171], ["C", 0.3333, 0.8333, 0.5171], ["C", 0.1667, 1.0, 0.5171], ["C", 0.3333, 0.3333, 0.5171], ["C", 0.5, 0.6667, 0.5171], ["C", 0.5, 0.1667, 0.5171], ["C", 0.6667, 0.5, 0.5171], ["C", 0.8333, 0.8333, 0.5171], ["C", 0.6667, 1.0, 0.5171], ["C", 0.8333, 0.3333, 0.5171], ["C", 0.0, 0.6667, 0.5171], ["C", 0.0, 0.1667, 0.5171], ["Si", 0.1667, 0.5, 0.4767], ["Si", 0.3333, 0.8333, 0.4767], ["Si", 0.1667, 1.0, 0.4767], ["Si", 0.3333, 0.3333, 0.4767], ["Si", 0.5, 0.6667, 0.4767], ["Si", 0.5, 0.1667, 0.4767], ["Si", 0.6667, 0.5, 0.4767], ["Si", 0.8333, 0.8333, 0.4767], ["Si", 0.6667, 1.0, 0.4767], ["Si", 0.8333, 0.3333, 0.4767], ["Si", 0.0, 0.6667, 0.4767], ["Si", 0.0, 0.1667, 0.4767], ["C", 0.1667, 0.6667, 0.4633], ["C", 0.3333, 0.0, 0.4633], ["C", 0.1667, 0.1667, 0.4633], ["C", 0.3333, 0.5, 0.4633], ["C", 0.5, 0.8333, 0.4633], ["C", 0.5, 0.3333, 0.4633], ["C", 0.6667, 0.6667, 0.4633], ["C", 0.8333, 0.0, 0.4633], ["C", 0.6667, 0.1667, 0.4633], ["C", 0.8333, 0.5, 0.4633], ["C", 0.0, 0.8333, 0.4633], ["C", 0.0, 0.3333, 0.4633], ["Si", 0.1667, 0.6667, 0.423], ["Si", 0.3333, 0.0, 0.423], ["Si", 0.1667, 0.1667, 0.423], ["Si", 0.3333, 0.5, 0.423], ["Si", 0.5, 0.8333, 0.423], ["Si", 0.5, 0.3333, 0.423], ["Si", 0.6667, 0.6667, 0.423], ["Si", 0.8333, 0.0, 0.423], ["Si", 0.6667, 0.1667, 0.423], ["Si", 0.8333, 0.5, 0.423], ["Si", 0.0, 0.8333, 0.423], ["Si", 0.0, 0.3333, 0.423], ["C", 1.0, 0.5, 0.4098], ["C", 0.1667, 0.8333, 0.4098], ["C", 0.0, 0.0, 0.4098], ["C", 0.1667, 0.3333, 0.4098], ["C", 0.3333, 0.6667, 0.4098], ["C", 0.3333, 0.1667, 0.4098], ["C", 0.5, 0.5, 0.4098], ["C", 0.6667, 0.8333, 0.4098], ["C", 0.5, 1.0, 0.4098], ["C", 0.6667, 0.3333, 0.4098], ["C", 0.8333, 0.6667, 0.4098], ["C", 0.8333, 0.1667, 0.4098], ["Si", 1.0, 0.5, 0.3694], ["Si", 0.1667, 0.8333, 0.3694], ["Si", 0.0, 0.0, 0.3694], ["Si", 0.1667, 0.3333, 0.3694], ["Si", 0.3333, 0.6667, 0.3694], ["Si", 0.3333, 0.1667, 0.3694], ["Si", 0.5, 0.5, 0.3694], ["Si", 0.6667, 0.8333, 0.3694], ["Si", 0.5, 1.0, 0.3694], ["Si", 0.6667, 0.3333, 0.3694], ["Si", 0.8333, 0.6667, 0.3694], ["Si", 0.8333, 0.1667, 0.3694], ["C", 0.1667, 0.6667, 0.356], ["C", 0.3333, 0.0, 0.356], ["C", 0.1667, 0.1667, 0.356], ["C", 0.3333, 0.5, 0.356], ["C", 0.5, 0.8333, 0.356], ["C", 0.5, 0.3333, 0.356], ["C", 0.6667, 0.6667, 0.356], ["C", 0.8333, 0.0, 0.356], ["C", 0.6667, 0.1667, 0.356], ["C", 0.8333, 0.5, 0.356], ["C", 0.0, 0.8333, 0.356], ["C", 0.0, 0.3333, 0.356], ["H", 0.1667, 0.6667, 0.3332], ["H", 0.3333, 0.0, 0.3332], ["H", 0.1667, 0.1667, 0.3332], ["H", 0.3333, 0.5, 0.3332], ["H", 0.5, 0.8333, 0.3332], ["H", 0.5, 0.3333, 0.3332], ["H", 0.6667, 0.6667, 0.3332], ["H", 0.8333, 0.0, 0.3332], ["H", 0.6667, 0.1667, 0.3332], ["H", 0.8333, 0.5, 0.3332], ["H", 0.0, 0.8333, 0.3332], ["H", 0.0, 0.3333, 0.3332], ["Si", 0.0029, 0.5104, 0.9982], ["Si", 0.1664, 0.8398, 0.9999], ["Si", 0.0026, 0.0081, 0.9978], ["Si", 0.1679, 0.3398, 0.0073], ["Si", 0.3351, 0.6779, 0.9996], ["Si", 0.3345, 0.1769, 0.9997], ["Si", 0.5047, 0.502, 0.9978], ["Si", 0.667, 0.8496, 0.9982], ["Si", 0.4962, 0.0095, 0.0016], ["Si", 0.6673, 0.3342, 0.0002], ["Si", 0.8318, 0.6774, 0.9985], ["Si", 0.8368, 0.1719, 0.0016], ["C", 0.1664, 0.6717, 0.0136], ["C", 0.3304, 0.0078, 0.0142], ["C", 0.1655, 0.1715, 0.0138], ["C", 0.3367, 0.507, 0.0118], ["C", 0.5005, 0.8426, 0.0136], ["C", 0.5031, 0.3382, 0.0139], ["C", 0.6641, 0.6759, 0.0115], ["C", 0.8372, 0.0053, 0.0134], ["C", 0.6686, 0.1698, 0.0143], ["C", 0.8338, 0.5069, 0.0115], ["C", 0.0002, 0.8409, 0.0124], ["C", 0.0014, 0.3422, 0.0133], ["Si", 0.1663, 0.6677, 0.0534], ["Si", 0.3328, 0.0012, 0.0539], ["Si", 0.1661, 0.1662, 0.0543], ["Si", 0.335, 0.5019, 0.0538], ["Si", 0.5004, 0.8352, 0.0536], ["Si", 0.5011, 0.3341, 0.0536], ["Si", 0.6663, 0.6685, 0.0526], ["Si", 0.8337, 0.9996, 0.0535], ["Si", 0.6663, 0.1665, 0.0541], ["Si", 0.8336, 0.502, 0.0528], ["Si", 0.9997, 0.8347, 0.053], ["Si", 0.9998, 0.3352, 0.0544], ["C", 0.1667, 0.5, 0.067], ["C", 0.3333, 0.8333, 0.067], ["C", 0.1667, 1.0, 0.067], ["C", 0.3333, 0.3333, 0.067], ["C", 0.5, 0.6667, 0.067], ["C", 0.5, 0.1667, 0.067], ["C", 0.6667, 0.5, 0.067], ["C", 0.8333, 0.8333, 0.067], ["C", 0.6667, 1.0, 0.067], ["C", 0.8333, 0.3333, 0.067], ["C", 0.0, 0.6667, 0.067], ["C", 0.0, 0.1667, 0.067], ["Si", 0.1667, 0.5, 0.1073], ["Si", 0.3333, 0.8333, 0.1073], ["Si", 0.1667, 1.0, 0.1073], ["Si", 0.3333, 0.3333, 0.1073], ["Si", 0.5, 0.6667, 0.1073], ["Si", 0.5, 0.1667, 0.1073], ["Si", 0.6667, 0.5, 0.1073], ["Si", 0.8333, 0.8333, 0.1073], ["Si", 0.6667, 1.0, 0.1073], ["Si", 0.8333, 0.3333, 0.1073], ["Si", 0.0, 0.6667, 0.1073], ["Si", 0.0, 0.1667, 0.1073], ["C", 0.1667, 0.6667, 0.1208], ["C", 0.3333, 0.0, 0.1208], ["C", 0.1667, 0.1667, 0.1208], ["C", 0.3333, 0.5, 0.1208], ["C", 0.5, 0.8333, 0.1208], ["C", 0.5, 0.3333, 0.1208], ["C", 0.6667, 0.6667, 0.1208], ["C", 0.8333, 0.0, 0.1208], ["C", 0.6667, 0.1667, 0.1208], ["C", 0.8333, 0.5, 0.1208], ["C", 0.0, 0.8333, 0.1208], ["C", 0.0, 0.3333, 0.1208], ["Si", 0.1667, 0.6667, 0.161], ["Si", 0.3333, 0.0, 0.161], ["Si", 0.1667, 0.1667, 0.161], ["Si", 0.3333, 0.5, 0.161], ["Si", 0.5, 0.8333, 0.161], ["Si", 0.5, 0.3333, 0.161], ["Si", 0.6667, 0.6667, 0.161], ["Si", 0.8333, 0.0, 0.161], ["Si", 0.6667, 0.1667, 0.161], ["Si", 0.8333, 0.5, 0.161], ["Si", 0.0, 0.8333, 0.161], ["Si", 0.0, 0.3333, 0.161], ["C", 1.0, 0.5, 0.1743], ["C", 0.1667, 0.8333, 0.1743], ["C", 0.0, 0.0, 0.1743], ["C", 0.1667, 0.3333, 0.1743], ["C", 0.3333, 0.6667, 0.1743], ["C", 0.3333, 0.1667, 0.1743], ["C", 0.5, 0.5, 0.1743], ["C", 0.6667, 0.8333, 0.1743], ["C", 0.5, 1.0, 0.1743], ["C", 0.6667, 0.3333, 0.1743], ["C", 0.8333, 0.6667, 0.1743], ["C", 0.8333, 0.1667, 0.1743], ["Si", 1.0, 0.5, 0.2146], ["Si", 0.1667, 0.8333, 0.2146], ["Si", 0.0, 0.0, 0.2146], ["Si", 0.1667, 0.3333, 0.2146], ["Si", 0.3333, 0.6667, 0.2146], ["Si", 0.3333, 0.1667, 0.2146], ["Si", 0.5, 0.5, 0.2146], ["Si", 0.6667, 0.8333, 0.2146], ["Si", 0.5, 1.0, 0.2146], ["Si", 0.6667, 0.3333, 0.2146], ["Si", 0.8333, 0.6667, 0.2146], ["Si", 0.8333, 0.1667, 0.2146], ["C", 0.1667, 0.6667, 0.2281], ["C", 0.3333, 0.0, 0.2281], ["C", 0.1667, 0.1667, 0.2281], ["C", 0.3333, 0.5, 0.2281], ["C", 0.5, 0.8333, 0.2281], ["C", 0.5, 0.3333, 0.2281], ["C", 0.6667, 0.6667, 0.2281], ["C", 0.8333, 0.0, 0.2281], ["C", 0.6667, 0.1667, 0.2281], ["C", 0.8333, 0.5, 0.2281], ["C", 0.0, 0.8333, 0.2281], ["C", 0.0, 0.3333, 0.2281], ["H", 0.1667, 0.6667, 0.2509], ["H", 0.3333, 0.0, 0.2509], ["H", 0.1667, 0.1667, 0.2509], ["H", 0.3333, 0.5, 0.2509], ["H", 0.5, 0.8333, 0.2509], ["H", 0.5, 0.3333, 0.2509], ["H", 0.6667, 0.6667, 0.2509], ["H", 0.8333, 0.0, 0.2509], ["H", 0.6667, 0.1667, 0.2509], ["H", 0.8333, 0.5, 0.2509], ["H", 0.0, 0.8333, 0.2509], ["H", 0.0, 0.3333, 0.2509], ["O", 0.0144, 0.5428, 0.8644], ["O", 0.9802, 0.4783, 0.6213], ["Si", 0.6484, 0.7145, 0.8404], ["O", 0.7641, 0.3555, 0.8076], ["O", 0.8456, 0.6951, 0.619], ["Si", 0.938, 0.0791, 0.8035], ["Si", 0.2723, 0.1951, 0.7941], ["O", 0.1129, 0.3626, 0.8832], ["O", 0.8635, 0.7863, 0.6771], ["O", 0.2651, 0.0472, 0.8031], ["Si", 0.9981, 0.0181, 0.9278], ["O", 0.7714, 0.2535, 0.6659], ["O", 0.2846, 0.7791, 0.8661], ["O", 0.5277, 0.5483, 0.8529], ["Si", 0.9002, 0.2312, 0.679], ["Si", 0.9354, 0.8304, 0.8233], ["Al", 0.4177, 0.6491, 0.7949], ["Al", 0.4925, 0.3025, 0.6357], ["O", 0.8526, 0.1776, 0.9674], ["O", 0.3495, 0.1675, 0.6177], ["O", 0.1798, 0.3904, 0.6177], ["O", 0.4073, 0.662, 0.8974], ["O", 0.7783, 0.6918, 0.8278], ["O", 0.2843, 0.3025, 0.8614], ["O", 0.5674, 0.0629, 0.7056], ["O", 0.2358, 0.5977, 0.7705], ["Al", 0.3196, 0.8356, 0.9492], ["O", 0.8796, 0.2053, 0.7127], ["Si", 0.3178, 0.7453, 0.8974], ["O", 0.7894, 0.521, 0.6608], ["O", 0.5922, 0.7737, 0.8139], ["O", 0.3825, 0.7873, 0.7256], ["Si", 0.5456, 0.9024, 0.7151], ["O", 0.449, 0.8294, 0.7817], ["Si", 0.3027, 0.8526, 0.6397], ["O", 0.9891, 0.0179, 0.6185], ["O", 0.6761, 0.6412, 0.9167], ["O", 0.4496, 0.9384, 0.6183], ["O", 0.7091, 0.8851, 0.6193], ["O", 0.9296, 0.3847, 0.9118], ["O", 0.3643, 0.4887, 0.6646], ["Al", 0.6355, 0.594, 0.7475], ["O", 0.3443, 0.7019, 0.9659], ["Si", 0.0039, 0.5361, 0.9294], ["Al", 0.4243, 0.3323, 0.9405], ["Al", 0.7244, 0.1601, 0.7307], ["O", 0.1073, 0.1795, 0.7964], ["O", 0.0781, 0.0351, 0.7387], ["O", 0.392, 0.8909, 0.9162], ["O", 0.925, 0.9744, 0.8296], ["O", 0.9563, 0.8569, 0.9189], ["Si", 0.7974, 0.6689, 0.6522], ["O", 0.505, 0.4834, 0.9641], ["O", 0.9531, 0.5273, 0.7701], ["Si", 0.5715, 0.1698, 0.9434], ["Si", 0.7754, 0.4146, 0.7745], ["O", 0.2147, 0.8345, 0.7608], ["O", 0.8608, 0.2771, 0.856], ["O", 0.6498, 0.9728, 0.7442], ["O", 0.1255, 0.1378, 0.908], ["Al", 0.7109, 0.7421, 0.6987], ["O", 0.8576, 0.0347, 0.9214], ["O", 0.7202, 0.2798, 0.7534], ["O", 0.8293, 0.6982, 0.9647], ["O", 0.493, 0.4615, 0.6181], ["Al", 0.123, 0.7072, 0.8492], ["Si", 0.9798, 0.3922, 0.8788], ["Al", 0.168, 0.8682, 0.7944], ["Si", 0.2432, 0.1602, 0.7318], ["O", 0.5735, 0.5511, 0.7111], ["O", 0.0347, 0.4182, 0.8111], ["O", 0.1735, 0.8485, 0.6195], ["O", 0.6318, 0.6527, 0.6543], ["O", 0.017, 0.0292, 0.9632], ["O", 0.3471, 0.389, 0.9144], ["O", 0.2444, 0.6832, 0.647], ["Si", 0.3752, 0.422, 0.8375], ["O", 0.6586, 0.3296, 0.619], ["O", 0.4763, 0.0206, 0.9662], ["O", 0.3212, 0.241, 0.7617], ["O", 0.8803, 0.0787, 0.6646], ["O", 0.9847, 0.8343, 0.7886], ["O", 0.4301, 0.6628, 0.6164], ["Si", 0.0872, 0.5535, 0.79], ["O", 0.3948, 0.3282, 0.8127], ["O", 0.2683, 0.2927, 0.7113], ["O", 0.6913, 0.5002, 0.7684], ["O", 0.1684, 0.649, 0.9186], ["Al", 0.9349, 0.8961, 0.7552], ["O", 0.6654, 0.1086, 0.9281], ["Si", 0.8545, 0.0319, 0.6318], ["O", 0.3457, 0.9579, 0.6663], ["Al", 0.1459, 0.4916, 0.6439], ["O", 0.324, 0.5216, 0.8206], ["O", 0.4734, 0.2824, 0.6729], ["O", 0.6745, 0.897, 0.9641], ["Al", 0.6387, 0.8652, 0.7758], ["O", 0.613, 0.8326, 0.6952], ["O", 0.8394, 0.1525, 0.8077], ["Al", 0.4297, 0.1011, 0.6895], ["Si", 0.4738, 0.579, 0.6396], ["O", 0.0079, 0.5057, 0.9636], ["O", 0.1752, 0.84, 0.9657], ["O", 0.7883, 0.7647, 0.7351], ["Al", 0.5652, 0.6628, 0.8934], ["O", 0.6633, 0.3043, 0.9661], ["O", 0.4962, 0.2324, 0.9236], ["O", 0.8954, 0.5937, 0.9222], ["O", 0.8389, 0.9625, 0.7774], ["Al", 0.4188, 0.4076, 0.6922], ["Si", 0.8694, 0.3043, 0.8221], ["Si", 0.833, 0.6975, 0.9299], ["O", 0.0625, 0.8286, 0.8404], ["Al", 0.8162, 0.395, 0.6434], ["O", 0.148, 0.6993, 0.8104], ["Si", 0.2157, 0.2985, 0.8928], ["Si", 0.7566, 0.0483, 0.9446], ["O", 0.3244, 0.1942, 0.9662], ["Si", 0.3198, 0.7721, 0.7574], ["O", 0.333, 0.0897, 0.7189], ["O", 0.5424, 0.668, 0.7658], ["O", 0.8451, 0.1651, 0.6161], ["O", 0.6794, 0.7998, 0.8694], ["O", 0.0479, 0.3769, 0.6708]]}, "structure_after_r2scan": {"lattice_angstrom": [[9.228, 5.328, 0.0], [-9.228, 5.328, 0.0], [0.0, 0.0, 46.922]], "sites_fractional": [["Si", 0.9961, 0.4928, 0.5854], ["Si", 0.1659, 0.8309, 0.5849], ["Si", 0.0013, 0.0015, 0.5839], ["Si", 0.1667, 0.3385, 0.5847], ["Si", 0.3526, 0.6605, 0.5854], ["Si", 0.3313, 0.1594, 0.5834], ["Si", 0.4988, 0.4887, 0.5821], ["Si", 0.6736, 0.8391, 0.5847], ["Si", 0.4871, 0.9829, 0.585], ["Si", 0.664, 0.326, 0.5829], ["Si", 0.8349, 0.6686, 0.5849], ["Si", 0.834, 0.1636, 0.5817], ["C", 0.1722, 0.6611, 0.5744], ["C", 0.33, 0.9939, 0.5699], ["C", 0.1678, 0.1685, 0.5717], ["C", 0.3364, 0.4941, 0.5695], ["C", 0.5048, 0.8303, 0.5704], ["C", 0.5003, 0.3263, 0.5694], ["C", 0.6659, 0.6645, 0.5723], ["C", 0.836, 0.9988, 0.5689], ["C", 0.661, 0.1575, 0.5717], ["C", 0.8325, 0.4985, 0.5719], ["C", 0.0008, 0.8323, 0.5712], ["C", 0.9986, 0.3323, 0.5699], ["Si", 0.1684, 0.6654, 0.5318], ["Si", 0.3327, 0.9988, 0.5303], ["Si", 0.1666, 0.1673, 0.5309], ["Si", 0.3336, 0.4991, 0.53], ["Si", 0.5009, 0.8328, 0.5304], ["Si", 0.4999, 0.3319, 0.5298], ["Si", 0.6665, 0.6668, 0.5309], ["Si", 0.8337, 0.9996, 0.5297], ["Si", 0.6646, 0.1642, 0.5307], ["Si", 0.8334, 0.4999, 0.5308], ["Si", 0.0003, 0.8335, 0.5307], ["Si", 0.0001, 0.3334, 0.5302], ["C", 0.1667, 0.5, 0.5171], ["C", 0.3333, 0.8333, 0.5171], ["C", 0.1667, 1.0, 0.5171], ["C", 0.3333, 0.3333, 0.5171], ["C", 0.5, 0.6667, 0.5171], ["C", 0.5, 0.1667, 0.5171], ["C", 0.6667, 0.5, 0.5171], ["C", 0.8333, 0.8333, 0.5171], ["C", 0.6667, 1.0, 0.5171], ["C", 0.8333, 0.3333, 0.5171], ["C", 0.0, 0.6667, 0.5171], ["C", 0.0, 0.1667, 0.5171], ["Si", 0.1667, 0.5, 0.4767], ["Si", 0.3333, 0.8333, 0.4767], ["Si", 0.1667, 1.0, 0.4767], ["Si", 0.3333, 0.3333, 0.4767], ["Si", 0.5, 0.6667, 0.4767], ["Si", 0.5, 0.1667, 0.4767], ["Si", 0.6667, 0.5, 0.4767], ["Si", 0.8333, 0.8333, 0.4767], ["Si", 0.6667, 1.0, 0.4767], ["Si", 0.8333, 0.3333, 0.4767], ["Si", 0.0, 0.6667, 0.4767], ["Si", 0.0, 0.1667, 0.4767], ["C", 0.1667, 0.6667, 0.4633], ["C", 0.3333, 0.0, 0.4633], ["C", 0.1667, 0.1667, 0.4633], ["C", 0.3333, 0.5, 0.4633], ["C", 0.5, 0.8333, 0.4633], ["C", 0.5, 0.3333, 0.4633], ["C", 0.6667, 0.6667, 0.4633], ["C", 0.8333, 0.0, 0.4633], ["C", 0.6667, 0.1667, 0.4633], ["C", 0.8333, 0.5, 0.4633], ["C", 0.0, 0.8333, 0.4633], ["C", 0.0, 0.3333, 0.4633], ["Si", 0.1667, 0.6667, 0.423], ["Si", 0.3333, 0.0, 0.423], ["Si", 0.1667, 0.1667, 0.423], ["Si", 0.3333, 0.5, 0.423], ["Si", 0.5, 0.8333, 0.423], ["Si", 0.5, 0.3333, 0.423], ["Si", 0.6667, 0.6667, 0.423], ["Si", 0.8333, 0.0, 0.423], ["Si", 0.6667, 0.1667, 0.423], ["Si", 0.8333, 0.5, 0.423], ["Si", 0.0, 0.8333, 0.423], ["Si", 0.0, 0.3333, 0.423], ["C", 1.0, 0.5, 0.4098], ["C", 0.1667, 0.8333, 0.4098], ["C", 0.0, 0.0, 0.4098], ["C", 0.1667, 0.3333, 0.4098], ["C", 0.3333, 0.6667, 0.4098], ["C", 0.3333, 0.1667, 0.4098], ["C", 0.5, 0.5, 0.4098], ["C", 0.6667, 0.8333, 0.4098], ["C", 0.5, 1.0, 0.4098], ["C", 0.6667, 0.3333, 0.4098], ["C", 0.8333, 0.6667, 0.4098], ["C", 0.8333, 0.1667, 0.4098], ["Si", 1.0, 0.5, 0.3694], ["Si", 0.1667, 0.8333, 0.3694], ["Si", 0.0, 0.0, 0.3694], ["Si", 0.1667, 0.3333, 0.3694], ["Si", 0.3333, 0.6667, 0.3694], ["Si", 0.3333, 0.1667, 0.3694], ["Si", 0.5, 0.5, 0.3694], ["Si", 0.6667, 0.8333, 0.3694], ["Si", 0.5, 1.0, 0.3694], ["Si", 0.6667, 0.3333, 0.3694], ["Si", 0.8333, 0.6667, 0.3694], ["Si", 0.8333, 0.1667, 0.3694], ["C", 0.1667, 0.6667, 0.356], ["C", 0.3333, 0.0, 0.356], ["C", 0.1667, 0.1667, 0.356], ["C", 0.3333, 0.5, 0.356], ["C", 0.5, 0.8333, 0.356], ["C", 0.5, 0.3333, 0.356], ["C", 0.6667, 0.6667, 0.356], ["C", 0.8333, 0.0, 0.356], ["C", 0.6667, 0.1667, 0.356], ["C", 0.8333, 0.5, 0.356], ["C", 0.0, 0.8333, 0.356], ["C", 0.0, 0.3333, 0.356], ["H", 0.1667, 0.6667, 0.3332], ["H", 0.3333, 0.0, 0.3332], ["H", 0.1667, 0.1667, 0.3332], ["H", 0.3333, 0.5, 0.3332], ["H", 0.5, 0.8333, 0.3332], ["H", 0.5, 0.3333, 0.3332], ["H", 0.6667, 0.6667, 0.3332], ["H", 0.8333, 0.0, 0.3332], ["H", 0.6667, 0.1667, 0.3332], ["H", 0.8333, 0.5, 0.3332], ["H", 0.0, 0.8333, 0.3332], ["H", 0.0, 0.3333, 0.3332], ["Si", 0.001, 0.5061, 0.9984], ["Si", 0.1647, 0.8363, 0.9998], ["Si", 0.0, 0.0032, 0.9985], ["Si", 0.1666, 0.337, 0.0069], ["Si", 0.3335, 0.6754, 0.9995], ["Si", 0.3327, 0.1734, 0.9996], ["Si", 0.5016, 0.4984, 0.9978], ["Si", 0.6658, 0.8455, 0.9984], ["Si", 0.4954, 0.0067, 0.0019], ["Si", 0.6665, 0.3314, 0.0002], ["Si", 0.8299, 0.672, 0.9987], ["Si", 0.8349, 0.1681, 0.0016], ["C", 0.1647, 0.6685, 0.0135], ["C", 0.3292, 0.0048, 0.0141], ["C", 0.1642, 0.1687, 0.0137], ["C", 0.3352, 0.5049, 0.0119], ["C", 0.4997, 0.8399, 0.0136], ["C", 0.502, 0.3354, 0.0137], ["C", 0.6628, 0.6724, 0.0114], ["C", 0.8354, 0.0023, 0.0136], ["C", 0.6675, 0.1674, 0.0143], ["C", 0.8325, 0.5034, 0.0117], ["C", 0.9983, 0.8366, 0.0125], ["C", 0.9998, 0.3387, 0.0133], ["Si", 0.1659, 0.6671, 0.0533], ["Si", 0.3326, 0.0009, 0.0537], ["Si", 0.1659, 0.1659, 0.0542], ["Si", 0.3343, 0.5013, 0.0537], ["Si", 0.5002, 0.8348, 0.0535], ["Si", 0.501, 0.3336, 0.0534], ["Si", 0.6659, 0.6678, 0.0525], ["Si", 0.8333, 0.9991, 0.0535], ["Si", 0.6661, 0.1659, 0.0541], ["Si", 0.8333, 0.5012, 0.0528], ["Si", 0.9993, 0.8337, 0.053], ["Si", 0.9997, 0.3344, 0.0543], ["C", 0.1667, 0.5, 0.067], ["C", 0.3333, 0.8333, 0.067], ["C", 0.1667, 1.0, 0.067], ["C", 0.3333, 0.3333, 0.067], ["C", 0.5, 0.6667, 0.067], ["C", 0.5, 0.1667, 0.067], ["C", 0.6667, 0.5, 0.067], ["C", 0.8333, 0.8333, 0.067], ["C", 0.6667, 1.0, 0.067], ["C", 0.8333, 0.3333, 0.067], ["C", 0.0, 0.6667, 0.067], ["C", 0.0, 0.1667, 0.067], ["Si", 0.1667, 0.5, 0.1073], ["Si", 0.3333, 0.8333, 0.1073], ["Si", 0.1667, 1.0, 0.1073], ["Si", 0.3333, 0.3333, 0.1073], ["Si", 0.5, 0.6667, 0.1073], ["Si", 0.5, 0.1667, 0.1073], ["Si", 0.6667, 0.5, 0.1073], ["Si", 0.8333, 0.8333, 0.1073], ["Si", 0.6667, 1.0, 0.1073], ["Si", 0.8333, 0.3333, 0.1073], ["Si", 0.0, 0.6667, 0.1073], ["Si", 0.0, 0.1667, 0.1073], ["C", 0.1667, 0.6667, 0.1208], ["C", 0.3333, 0.0, 0.1208], ["C", 0.1667, 0.1667, 0.1208], ["C", 0.3333, 0.5, 0.1208], ["C", 0.5, 0.8333, 0.1208], ["C", 0.5, 0.3333, 0.1208], ["C", 0.6667, 0.6667, 0.1208], ["C", 0.8333, 0.0, 0.1208], ["C", 0.6667, 0.1667, 0.1208], ["C", 0.8333, 0.5, 0.1208], ["C", 0.0, 0.8333, 0.1208], ["C", 0.0, 0.3333, 0.1208], ["Si", 0.1667, 0.6667, 0.161], ["Si", 0.3333, 0.0, 0.161], ["Si", 0.1667, 0.1667, 0.161], ["Si", 0.3333, 0.5, 0.161], ["Si", 0.5, 0.8333, 0.161], ["Si", 0.5, 0.3333, 0.161], ["Si", 0.6667, 0.6667, 0.161], ["Si", 0.8333, 0.0, 0.161], ["Si", 0.6667, 0.1667, 0.161], ["Si", 0.8333, 0.5, 0.161], ["Si", 0.0, 0.8333, 0.161], ["Si", 0.0, 0.3333, 0.161], ["C", 1.0, 0.5, 0.1743], ["C", 0.1667, 0.8333, 0.1743], ["C", 0.0, 0.0, 0.1743], ["C", 0.1667, 0.3333, 0.1743], ["C", 0.3333, 0.6667, 0.1743], ["C", 0.3333, 0.1667, 0.1743], ["C", 0.5, 0.5, 0.1743], ["C", 0.6667, 0.8333, 0.1743], ["C", 0.5, 1.0, 0.1743], ["C", 0.6667, 0.3333, 0.1743], ["C", 0.8333, 0.6667, 0.1743], ["C", 0.8333, 0.1667, 0.1743], ["Si", 1.0, 0.5, 0.2146], ["Si", 0.1667, 0.8333, 0.2146], ["Si", 0.0, 0.0, 0.2146], ["Si", 0.1667, 0.3333, 0.2146], ["Si", 0.3333, 0.6667, 0.2146], ["Si", 0.3333, 0.1667, 0.2146], ["Si", 0.5, 0.5, 0.2146], ["Si", 0.6667, 0.8333, 0.2146], ["Si", 0.5, 1.0, 0.2146], ["Si", 0.6667, 0.3333, 0.2146], ["Si", 0.8333, 0.6667, 0.2146], ["Si", 0.8333, 0.1667, 0.2146], ["C", 0.1667, 0.6667, 0.2281], ["C", 0.3333, 0.0, 0.2281], ["C", 0.1667, 0.1667, 0.2281], ["C", 0.3333, 0.5, 0.2281], ["C", 0.5, 0.8333, 0.2281], ["C", 0.5, 0.3333, 0.2281], ["C", 0.6667, 0.6667, 0.2281], ["C", 0.8333, 0.0, 0.2281], ["C", 0.6667, 0.1667, 0.2281], ["C", 0.8333, 0.5, 0.2281], ["C", 0.0, 0.8333, 0.2281], ["C", 0.0, 0.3333, 0.2281], ["H", 0.1667, 0.6667, 0.2509], ["H", 0.3333, 0.0, 0.2509], ["H", 0.1667, 0.1667, 0.2509], ["H", 0.3333, 0.5, 0.2509], ["H", 0.5, 0.8333, 0.2509], ["H", 0.5, 0.3333, 0.2509], ["H", 0.6667, 0.6667, 0.2509], ["H", 0.8333, 0.0, 0.2509], ["H", 0.6667, 0.1667, 0.2509], ["H", 0.8333, 0.5, 0.2509], ["H", 0.0, 0.8333, 0.2509], ["H", 0.0, 0.3333, 0.2509], ["O", 0.9966, 0.5092, 0.8642], ["O", 0.97, 0.4673, 0.6209], ["Si", 0.6306, 0.6758, 0.8408], ["O", 0.7521, 0.3213, 0.8096], ["O", 0.8422, 0.6872, 0.6194], ["Si", 0.921, 0.0399, 0.8046], ["Si", 0.2555, 0.1556, 0.7945], ["O", 0.1047, 0.3428, 0.886], ["O", 0.8556, 0.7664, 0.6782], ["O", 0.248, 0.0062, 0.802], ["Si", 0.9919, 0.004, 0.9289], ["O", 0.7506, 0.2318, 0.666], ["O", 0.2723, 0.7459, 0.8657], ["O", 0.5075, 0.5104, 0.8534], ["Si", 0.8833, 0.2149, 0.6791], ["Si", 0.9167, 0.7892, 0.8234], ["Al", 0.4025, 0.6099, 0.7945], ["Al", 0.4866, 0.2894, 0.636], ["O", 0.8483, 0.1709, 0.9673], ["O", 0.3443, 0.159, 0.6175], ["O", 0.1743, 0.3841, 0.6178], ["O", 0.4051, 0.6512, 0.8999], ["O", 0.7592, 0.6511, 0.828], ["O", 0.2617, 0.2677, 0.8616], ["O", 0.5542, 0.0312, 0.7066], ["O", 0.2196, 0.558, 0.7704], ["Al", 0.3236, 0.8394, 0.9499], ["O", 0.865, 0.1873, 0.7128], ["Si", 0.3062, 0.7235, 0.898], ["O", 0.782, 0.5056, 0.6606], ["O", 0.5745, 0.7348, 0.8142], ["O", 0.369, 0.7528, 0.726], ["Si", 0.5318, 0.8702, 0.7159], ["O", 0.4319, 0.7902, 0.7817], ["Si", 0.2944, 0.8405, 0.6393], ["O", 0.9863, 0.0134, 0.6185], ["O", 0.6655, 0.6138, 0.9173], ["O", 0.4417, 0.9282, 0.6182], ["O", 0.7054, 0.8778, 0.6193], ["O", 0.9141, 0.3617, 0.9129], ["O", 0.36, 0.4687, 0.6652], ["Al", 0.624, 0.5589, 0.7479], ["O", 0.3435, 0.702, 0.9659], ["Si", 0.9952, 0.517, 0.9295], ["Al", 0.4237, 0.326, 0.9405], ["Al", 0.7098, 0.1265, 0.7319], ["O", 0.0907, 0.1395, 0.7978], ["O", 0.0666, 0.0019, 0.7392], ["O", 0.3718, 0.8741, 0.9152], ["O", 0.9062, 0.9325, 0.8303], ["O", 0.943, 0.8418, 0.9194], ["Si", 0.7915, 0.6548, 0.6523], ["O", 0.4953, 0.476, 0.9642], ["O", 0.9369, 0.4874, 0.771], ["Si", 0.5737, 0.1667, 0.9434], ["Si", 0.7598, 0.3766, 0.7762], ["O", 0.1949, 0.7923, 0.7607], ["O", 0.8523, 0.2423, 0.8577], ["O", 0.6368, 0.9388, 0.745], ["O", 0.1274, 0.1244, 0.9107], ["Al", 0.6987, 0.7112, 0.6992], ["O", 0.8576, 0.0296, 0.9216], ["O", 0.7013, 0.2373, 0.7562], ["O", 0.8236, 0.683, 0.9648], ["O", 0.4879, 0.4509, 0.6182], ["Al", 0.11, 0.6722, 0.8493], ["Si", 0.9667, 0.364, 0.8802], ["Al", 0.149, 0.8265, 0.7942], ["Si", 0.2306, 0.1315, 0.7321], ["O", 0.562, 0.5198, 0.7114], ["O", 0.0209, 0.3788, 0.8116], ["O", 0.1669, 0.8407, 0.6195], ["O", 0.626, 0.6391, 0.6547], ["O", 0.0107, 0.0175, 0.9638], ["O", 0.3522, 0.3804, 0.9123], ["O", 0.234, 0.6698, 0.6461], ["Si", 0.3586, 0.3823, 0.8375], ["O", 0.6523, 0.3187, 0.6189], ["O", 0.4763, 0.0179, 0.9661], ["O", 0.3035, 0.2111, 0.7625], ["O", 0.8717, 0.0667, 0.6647], ["O", 0.9664, 0.7949, 0.7887], ["O", 0.4274, 0.6535, 0.6173], ["Si", 0.072, 0.5133, 0.7904], ["O", 0.3789, 0.2828, 0.8142], ["O", 0.2536, 0.2635, 0.7115], ["O", 0.6773, 0.4634, 0.7691], ["O", 0.1563, 0.6191, 0.9173], ["Al", 0.9219, 0.8628, 0.7556], ["O", 0.6596, 0.097, 0.928], ["Si", 0.8499, 0.024, 0.6317], ["O", 0.3366, 0.94, 0.6667], ["Al", 0.1287, 0.4794, 0.6429], ["O", 0.308, 0.4786, 0.8193], ["O", 0.4645, 0.2612, 0.6731], ["O", 0.6731, 0.8907, 0.9641], ["Al", 0.623, 0.8281, 0.7764], ["O", 0.6014, 0.8024, 0.6961], ["O", 0.8239, 0.1141, 0.8096], ["Al", 0.424, 0.0803, 0.69], ["Si", 0.4665, 0.5644, 0.6403], ["O", 0.0039, 0.4967, 0.9639], ["O", 0.1751, 0.8372, 0.9656], ["O", 0.7759, 0.7304, 0.7357], ["Al", 0.5468, 0.6259, 0.8943], ["O", 0.6643, 0.301, 0.966], ["O", 0.497, 0.2274, 0.9237], ["O", 0.8923, 0.5809, 0.9219], ["O", 0.8234, 0.9258, 0.7781], ["Al", 0.4054, 0.3797, 0.6925], ["Si", 0.8565, 0.2676, 0.8237], ["Si", 0.8245, 0.6795, 0.9301], ["O", 0.0451, 0.789, 0.8403], ["Al", 0.8073, 0.3776, 0.6436], ["O", 0.1332, 0.6602, 0.8105], ["Si", 0.2097, 0.2791, 0.8936], ["Si", 0.7544, 0.0409, 0.9446], ["O", 0.3226, 0.188, 0.966], ["Si", 0.3024, 0.7328, 0.7575], ["O", 0.328, 0.0684, 0.7196], ["O", 0.5295, 0.6318, 0.766], ["O", 0.842, 0.159, 0.6164], ["O", 0.6633, 0.7607, 0.8698], ["O", 0.026, 0.3652, 0.6699]]}, "definitions": "The barrier for holes is the channel's valence edge less the insulator's, and that for electrons is the insulator's conduction edge less the channel's. By our own rule, the glass's valence edge passes over one filled level for every 20 anions, which in oxides usually puts it 0.2 to 0.7 eV under the highest, and with nitrogen can put it further. Its conduction edge passes over up to as many empty levels that are spread over fewer than ten atoms.", "run_times": ["r²SCAN and HSE06 on the channel's crystal (8 atoms): 8 s on 16 vCPUs (Intel Xeon).", "melt, quench and vibrations of the glass with PET-MAD, 6 runs (112 atoms): 2,626 to 3,510 s each on 4 vCPUs (AMD EPYC).", "r²SCAN relaxation of the glass in the DFT code, 6 runs (112 atoms): 91 to 248 s each on 16 vCPUs (AMD EPYC, Intel Xeon).", "levels of the glass in the DFT code, once with HSE06 and twice with dielectric-dependent PBE0, 6 runs (112 atoms): 170 to 353 s each on 16 vCPUs (AMD EPYC, Intel Xeon).", "melt and quench of the insulator on the channel with PET-MAD, 10 runs (292 atoms): 767 to 2,076 s each on 16 vCPUs (AMD EPYC, Intel Xeon).", "r²SCAN relaxation of the stack in the DFT code, 10 runs (388 atoms): 152 to 309 s each on 16 vCPUs (AMD EPYC)."]}